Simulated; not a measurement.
{"formula": "MnP3O9", "space_group": "P2_12_12_1", "property": "refractive index and optical absorption", "method": {"name": "r²SCAN+U by independent particles, moved to HSE06's gap, without excitons, local fields, phonons or spin–orbit coupling", "program": "dft", "known_error": "We have no test on magnets, and in our tests on 54 other crystals with direct gaps over 1.2 eV, it missed the refractive index measured below the gap by 3% on average."}, "notes": ["In a magnet one shift for all transitions is crude, and those within an ion's own shell, which colour many such crystals, are missing.", "The onsets share the error of HSE06's gap. In our tests on 44 magnetic insulators of 3d metals, HSE06 missed the measured gap, mostly an edge of absorption, by 0.7 eV on average, and was usually too wide.", "Coordinates of k are in the reciprocal axes of the conventional cell.", "The remaining notes are on the crystal's structure and ground state.", "In our tests on oxides, the gap in r²SCAN with a U missed measured ones by 0.5 eV on average, and was about as often too wide as too narrow.", "r²SCAN+U can choose the wrong magnetic order, or give one to a crystal that really has none."], "caution": "The crystal's structure or ground state is in some doubt; see the notes after the results.", "values": {"refractive_index_at_long_wavelengths": 1.68, "electronic_permittivity": 2.83, "refractive_index_at_589_nm": 1.71, "refractive_index_at_589_nm_by_polarisation": {"along a": 1.73, "along b": 1.74, "along c": 1.64}, "birefringence_at_long_wavelengths": 0.086, "birefringence_at_589_nm": 0.1, "abbe_number": 38, "onset_of_direct_absorption_at_1_per_μm_eV": 3.65, "onset_above_band_gap_eV": 0.03, "onset_of_direct_absorption_at_10_per_μm_eV": 4.41, "direct_absorption_at_589_nm_per_μm": 0, "efficiency_of_an_ideal_solar_cell_0.5_μm_thick_by_direct_absorption_percent": 0.5}, "structure": {"cell": {"a": 8.285, "b": 8.324, "c": 8.873}, "sites": [["Mn", "4a", 0.1399, 0.1359, 0.3543], ["P", "4a", 0.0322, 0.6803, 0.8056], ["P", "4a", 0.1738, 0.5058, 0.3042], ["P", "4a", 0.2051, 0.1995, 0.9449], ["O", "4a", 0.0432, 0.2325, 0.8513], ["O", "4a", 0.0923, 0.1172, 0.5917], ["O", "4a", 0.0902, 0.5892, 0.177], ["O", "4a", 0.0936, 0.3618, 0.3723], ["O", "4a", 0.1341, 0.8178, 0.8624], ["O", "4a", 0.1508, 0.5406, 0.7469], ["O", "4a", 0.1614, 0.1675, 0.1027], ["O", "4a", 0.1873, 0.912, 0.3572], ["O", "4a", 0.2104, 0.6272, 0.4374]], "relaxed_in": "r²SCAN+U (U = 1.7 eV on Mn)", "starting_structure": "a calculated one from the Materials Project"}, "ground_state": {"method": "r²SCAN+U", "program": "dft", "energy_above_hull_meV_per_atom": 9, "magnetic_order": "antiferromagnetic"}, "notes_on_the_results": {"notes": ["Every transition is moved up by 1.65 eV, which makes the least direct gap 3.64 eV, as in HSE06. That is also its band gap, to within 0.02 eV.", "The transition across r²SCAN+U's least direct gap, at the zone-boundary point k = (0, 0, 0.5), is weak: its Kane energy 2|p|²/m is 0.03 eV, as a mean over polarisations (0.05 along a, 0.01 along b and 0.03 along c). That is summed over the 2 transitions within about 0.03 eV of the lowest. No transition at that point up to 3.0 eV higher has a mean Kane energy of 1 eV.", "The polarisations' onsets lie close together: their spread, from where one reaches 1 per μm to where all do, is 0.05 eV.", "Up to 11 eV, the mean ε₂, smoothed by 0.1 eV, has peaks of 0.93 at 4.5 eV, 1.0 at 5.8 eV, 1.2 at 7.4 eV and 1.1 at 8.4 eV.", "The remaining notes are on the crystal's structure and ground state.", "The crystal lies 9 meV per atom above another structure of this formula, one from the Materials Project in space group Pccn."]}, "run_times": {"this_property": ["HSE06 single point with band energies (52 atoms, 3×3×3 k-mesh, bands at 7 k-points, spin-polarised): 3.0 min on 32 vCPUs (Intel Xeon).", "r²SCAN+U single point with independent-particle optics (52 atoms, 72 k-points, 36-point k-mesh for the optics, 327 bands, k·p interpolation between the k-points, spin-polarised): 5.8 min on 16 vCPUs (Intel Xeon).", "r²SCAN+U single point with independent-particle optics (52 atoms, 72 k-points, 1 k-point for the optics, 90 empty bands, spin-polarised): 5.4 min on 16 vCPUs (Intel Xeon).", "Together these used 4.6 vCPU-hours."]}}